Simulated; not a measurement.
{"formula": "Ba2BiAlTe5", "space_group": "Cmc2_1", "property": "orbital make-up of the electronic states", "method": {"name": "r²SCAN+rVV10, with Löwdin's projections of the states", "program": "our DFT code", "known_error": "In our tests on 61 crystals, our DFT code and VASP agreed within 0.05 eV on a centre and 1 point on a share nine times in ten, but another choice of orbitals often changes a share by 10 to 60% of itself, and typically moves a centre by 0.1 eV, or by 0.3 for an early metal's d and 0.7 for a metal's p."}, "notes": ["Our DFT code projects the states on free atoms' orbitals, made orthogonal by Löwdin's method, and our own script averages over energy, so counts and shares are approximate.", "A shell's centre is the mean energy of the middle 80% of its filled states, over all its element's atoms, and its marks are the means around their 10% and 90% points. Its count includes its share of the bonds, so a formally empty shell has one too.", "Energies are from the valence-band top, and states are counted down to −17 eV. A shell may have gaps between its marks, so its centre is a mean and needn't be a level. Weight in a distant band can pull a mark far out, and the centre too.", "The shares of the highest filled and the lowest empty state are means over any states that are degenerate with them. Those within 0.3 eV can differ, since a flatter band nearby can outweigh that state.", "The rest of the states lies in shells that aren't named, such as most elements' outer s, or in no orbital, as between the atoms. Most metals' empty p shells aren't projected on, so their neighbours' counts and shares take in part of that weight.", "The empty d shell of Ba is projected on for the shares, and not for the counts.", "The d shell of Ba is wide enough to take in part of the neighbours' states, so its weight in the filled states can be too high.", "These states are calculated without spin–orbit coupling, which would split Ba 5p, Bi 6p and Te 5p.", "The remaining notes are on the crystal's structure and ground state.", "Without spin–orbit coupling, the gap in r²SCAN+rVV10 of a compound of Pb, Bi or Po can be far wider than the real one, as it is in PbTe and Bi₂Te₃.", "With spin–orbit coupling a gap in r²SCAN+rVV10 is usually too narrow, so it needn't be nearer the real one than the gap without."], "structure": {"cell": {"a": 4.511, "b": 20.168, "c": 14.237}, "sites": [["Ba", "4a", 0, 0.116, 0], ["Ba", "4a", 0, 0.1259, 0.3605], ["Bi", "4a", 0, 0.2054, 0.6578], ["Al", "4a", 0, 0.4413, 0.264], ["Te", "4a", 0, 0.0365, 0.6617], ["Te", "4a", 0, 0.2899, 0.011], ["Te", "4a", 0, 0.3148, 0.3172], ["Te", "4a", 0, 0.352, 0.679], ["Te", "4a", 0, 0.5041, 0.4219]], "relaxed_in": "r²SCAN+rVV10", "starting_structure": "a calculated one from the Alexandria database"}, "values": {"filled_shells": {"Ba 5p": {"electrons_per_atom": 6.0, "centre_eV": -12.79, "lower_mark_eV": -13.0, "upper_mark_eV": -12.2}, "Bi 6s": {"electrons_per_atom": 2.0, "centre_eV": -10.29, "lower_mark_eV": -12.1, "upper_mark_eV": -4.0}, "Bi 6p": {"electrons_per_atom": 2.5, "centre_eV": null, "lower_mark_eV": null, "upper_mark_eV": -1.5}, "Al 3p": {"electrons_per_atom": 1.9, "centre_eV": null, "lower_mark_eV": null, "upper_mark_eV": -1.3}, "Te 5s": {"electrons_per_atom": 1.8, "centre_eV": -10.06, "lower_mark_eV": -11.4, "upper_mark_eV": -7.6}, "Te 5p": {"electrons_per_atom": 4.8, "centre_eV": -1.53, "lower_mark_eV": -3.6, "upper_mark_eV": -0.4}}, "shares_within_0.3_eV_of_the_valence_band_top_percent": {"Te 5p": 87, "Ba 5d": 4, "Bi 6s": 3, "Bi 6p": 2, "Al 3p": 1, "Te 5s": 1, "the rest": 2}, "shares_within_0.3_eV_of_the_conduction_band_bottom_percent": {"Bi 6p": 22, "Te 5p": 20, "Al 3p": 15, "Te 5s": 9, "Ba 5d": 7, "the rest": 27}, "shares_of_the_highest_filled_state_percent": {"Te 5p": 82, "Bi 6s": 9, "Ba 5d": 2, "Al 3p": 2, "Bi 6p": 2, "Te 5s": 1, "the rest": 2}, "shares_of_the_lowest_empty_state_percent": {"Al 3p": 19, "Te 5p": 18, "Bi 6p": 10, "Te 5s": 10, "Ba 5d": 6, "the rest": 37}}, "ground_state": {"method": "r²SCAN+rVV10", "program": "our DFT code", "energy_above_hull_meV_per_atom": 0, "magnetic_order": "none"}, "notes_on_the_results": {"notes": ["Part of Bi 6p lies far down, among the s bands, which pull its lower mark down to −8.5 eV, and can pull its centre too, which comes out at −3.22 eV, so neither is given as a value.", "Part of Al 3p lies far down, among the s bands, which pull its lower mark down to −10.6 eV, and can pull its centre too, which comes out at −4.49 eV, so neither is given as a value.", "The highest energy at which Ba 5p holds most of the states is −12.56 eV, and the next band begins 0.30 eV above that."]}, "run_times": {"this_property": ["Our DFT code, r²SCAN+rVV10 single point with density of states, 2 runs (18 atoms, 108 k-points, 676-point k-mesh for the density of states): 5.0 to 5.1 min each on 16 vCPUs (AMD EPYC).", "Of these, the runs added for the analysis of the shells (methods run: r²SCAN+rVV10) used 82 vCPU-minutes.", "Of these, the runs added for the analysis of the band edges (methods run: r²SCAN+rVV10) used 81 vCPU-minutes.", "A calculation may also rest on runs that weren't added for it."]}}